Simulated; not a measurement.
{"material": "amorphous SiO₂/largely crystalline HfO₂ with an oxide layer of 75% Pb and 25% Sc", "family": "dipole layers between amorphous silica and largely crystalline hafnia", "design": {"dopant": "Sc", "codopant": "Pb", "share": 75}, "added_cations_1e14_per_cm2": {"Pb": 5.44, "Sc": 1.81}, "method": "Learned potentials made this structure. NEP89 quenched the two films, and PET-MAD relaxed them, and then, with every mass set to 25 u, melted the middle of the stack at 5000 K, held it at 3200 K for 4.5 ps, cooled it to 1400 K in 9 ps and then to 100 K, and relaxed it. r²SCAN at 500 eV (PAW, Γ point, dipole correction) then relaxed it for up to 12 steps, towards 0.12 eV/Å. Atoms tagged 0 stayed where the potentials put them, and those tagged 2 moved as one body. The undoped stacks' and crystalline oxides' values were calculated beforehand in the DFT code, with the same PAW files. A threshold shift is the vacuum step of a blank, which is the same stack with a layer of HfO₂, less this stack's.", "check_against_measurements": "This method missed its check: for six elements, differences between mean shifts were 0.32 V off, where 0.25 was allowed and predicting no change gives 0.44. That supports a large change's direction, and not its size. The other quantities are unchecked. No measured shift was compared for Pb. Measured with Sc alone, in other stacks: −0.05 V for a whole film of its oxide, with fixed charge taken out (Adachi et al., ECS Transactions 11(4), 157, 2007).", "limits": "There is no silicon channel, gate metal or fixed charge, and the layer was put at the interface by hand. The potentials have no explicit long-range electrostatics. PET-MAD's energies favour large dipoles more than r²SCAN's do, so it probably exaggerates differences between layers. The slab's free faces can set its gap. The melt's height is fixed by an assumed volume for each oxide, which the added thickness mostly repeats.", "note": "This is one small glass. Its step scatters from glass to glass by 0.6 to 1.2 V, depending on the layer, so only the mean of many is a prediction. A state's shares are as the DFT code divides it among the atoms, and another division would give other shares.", "zero_of_the_shifts": "The blank only adds HfO₂ to HfO₂, which should shift nothing, yet its vacuum step lies 0.26 ± 0.05 V from that of the stack with no layer, for an unknown cause. So the zero of these shifts is unsure by about that much, and those from the blank were mostly more negative than the measured ones.", "threshold_shift_of_all_cells_V": {"mean": -0.781, "standard_error": 0.069, "cells": 127, "mean_from_the_stack_with_no_layer": -0.507}, "r2SCAN": {"vacuum_step_hafnia_less_silica_eV": -0.352, "slab_gap_eV": 3.777, "highest_filled_state_shares": {"O": 0.95, "Si": 0.0, "Hf": 0.05, "Sc": 0.0, "Pb": 0.0}, "lowest_empty_state_shares": {"O": 0.43, "Si": 0.02, "Hf": 0.05, "Sc": 0.01, "Pb": 0.49}, "threshold_shift_V": -1.325, "largest_force_left_eV_per_angstrom": 0.087, "dopants": {"Pb": {"effective_coordination_number": 3.82, "oxygen_bond_angstrom": 2.395, "share_of_its_oxygens_on_Si": 0.3, "share_of_its_oxygens_on_Hf": 0.78}, "Sc": {"effective_coordination_number": 4.84, "oxygen_bond_angstrom": 2.065, "share_of_its_oxygens_on_Si": 0.11, "share_of_its_oxygens_on_Hf": 0.89}}, "Si_O_Si_bridges": 44, "oxygens_on_one_Si": 8, "O_O_bonds": 0}, "structure_from_the_learned_potentials": {"cell_angstrom": [10.5, 10.5, 29.0], "elements": "O O O O Si O O Si Si Si O O Si O O O O Si Si O O O O O Si Si O Si O O O O O Si Si Si O Si Si Si Si O O O O O O Si O O O O O O O O O O Si Si Si O O Si O O Si O O O Si O O O Hf O O Hf O O O Hf O O Hf O Hf Hf O O O O Hf Hf Hf O O O Hf Hf O O O O O O O Hf Hf Hf Hf O O Hf Hf O O O O Hf O O Hf Hf O Hf O Hf O O O Hf O O O O O O Hf O O O O O O Sc O Pb O Sc O O Pb O O Pb Pb O Pb Pb O", "tags": "01001011111001110110111010011010100000000111001001101010000100000110111021211212122221222112111221122222221111111222111112112112121212122222121111111111111111111", "positions_angstrom": [[6.782, 2.084, 7.325], [9.72, 6.536, 10.187], [2.41, 1.189, 8.122], [6.141, 0.869, 5.085], [1.996, 5.012, 11.91], [6.708, 7.78, 6.354], [5.496, 7.58, 11.907], [9.441, 2.414, 11.003], [10.368, 5.152, 9.642], [6.798, 8.562, 11.887], [2.812, 3.605, 12.042], [4.824, 8.987, 5.206], [7.979, 6.825, 6.772], [4.685, 1.813, 11.626], [4.563, 6.011, 9.91], [1.289, 5.082, 10.452], [10.348, 5.186, 8.007], [2.725, 0.312, 9.47], [8.272, 7.117, 9.665], [9.706, 1.882, 7.728], [9.541, 1.053, 10.094], [7.72, 8.596, 13.222], [7.207, 5.98, 9.826], [5.014, 4.557, 7.522], [5.331, 0.539, 10.845], [10.426, 5.354, 6.392], [1.465, 5.712, 5.94], [0.299, 3.288, 13.493], [2.021, 9.387, 9.228], [2.702, 5.34, 8.218], [9.537, 3.793, 10.095], [10.083, 3.88, 5.835], [0.134, 2.434, 12.099], [9.359, 0.531, 8.562], [7.016, 2.098, 5.712], [4.957, 0.007, 5.814], [5.346, 5.989, 5.264], [6.513, 0.741, 8.182], [1.21, 9.049, 7.846], [5.143, 7.518, 5.873], [9.977, 2.309, 6.181], [7.774, 8.392, 10.598], [8.381, 9.467, 15.703], [0.858, 4.82, 13.078], [9.336, 6.486, 5.896], [7.905, 10.429, 8.201], [2.35, 1.452, 10.576], [2.366, 6.455, 7.091], [0.948, 1.643, 5.846], [4.18, 10.291, 9.999], [6.262, 1.172, 9.697], [7.331, 5.355, 6.961], [9.375, 7.155, 14.799], [8.602, 1.874, 5.372], [3.933, 3.466, 9.65], [1.222, 7.476, 7.636], [6.362, 3.542, 5.312], [3.753, 7.246, 6.737], [2.174, 0.802, 6.526], [4.748, 6.158, 11.55], [5.979, 4.816, 6.242], [10.334, 9.829, 8.121], [5.356, 10.391, 7.411], [4.13, 4.898, 8.839], [1.809, 9.721, 6.498], [3.154, 6.156, 12.112], [3.417, 2.626, 10.955], [3.577, 0.885, 5.706], [6.134, 10.09, 11.863], [5.584, 4.929, 12.129], [8.09, 8.155, 14.787], [8.545, 7.534, 8.092], [7.549, 5.613, 22.088], [3.421, 4.61, 19.416], [2.297, 6.732, 22.385], [2.208, 6.978, 20.199], [1.357, 2.503, 14.409], [9.299, 1.481, 22.386], [3.983, 8.897, 15.676], [7.546, 8.14, 21.896], [9.335, 1.587, 20.158], [4.047, 4.149, 23.485], [4.039, 2.892, 21.902], [5.797, 8.105, 23.848], [2.296, 1.484, 22.386], [3.833, 3.265, 16.17], [5.799, 6.731, 22.38], [4.046, 9.398, 23.483], [2.3, 5.298, 23.915], [5.962, 1.462, 15.079], [4.497, 6.304, 17.385], [0.544, 8.139, 21.899], [7.607, 7.889, 19.792], [0.174, 6.32, 16.268], [3.994, 2.768, 19.745], [5.8, 5.297, 23.908], [0.545, 2.89, 21.904], [6.496, 4.198, 16.109], [2.511, 9.289, 17.043], [5.798, 1.482, 22.385], [9.298, 2.854, 23.856], [2.295, 8.106, 23.854], [5.797, 0.046, 23.911], [2.298, 0.048, 23.912], [4.047, 0.367, 22.093], [7.547, 2.889, 21.901], [9.311, 6.854, 20.338], [5.682, 2.457, 16.798], [7.524, 2.566, 19.675], [0.52, 1.058, 19.104], [4.002, 6.539, 19.328], [3.997, 8.679, 18.443], [7.127, 7.093, 17.993], [0.547, 9.394, 23.483], [7.548, 9.394, 23.481], [9.298, 0.044, 23.913], [1.345, 7.973, 16.254], [1.366, 9.658, 18.877], [5.788, 6.82, 20.237], [8.212, 10.181, 17.602], [1.103, 2.703, 18.096], [7.548, 0.364, 22.094], [1.944, 2.681, 16.286], [7.352, 5.129, 17.715], [9.296, 8.103, 23.851], [0.444, 7.948, 19.625], [0.38, 6.498, 18.247], [7.549, 4.148, 23.481], [7.009, 9.739, 19.515], [9.296, 5.297, 23.91], [5.729, 1.63, 20.298], [0.548, 4.146, 23.488], [2.358, 1.652, 20.21], [5.796, 2.857, 23.853], [6.116, 9.882, 17.187], [0.548, 0.363, 22.093], [0.549, 5.612, 22.094], [2.296, 2.856, 23.858], [9.299, 6.73, 22.381], [4.039, 8.142, 21.899], [9.244, 8.862, 18.807], [4.046, 5.615, 22.093], [6.0, 3.698, 18.666], [9.926, 0.682, 17.527], [8.944, 5.236, 16.549], [5.218, 10.323, 18.904], [8.03, 2.438, 11.798], [4.044, 0.29, 14.448], [1.516, 4.831, 16.049], [5.52, 8.046, 16.713], [7.35, 1.602, 17.879], [4.349, 1.532, 18.125], [0.352, 4.514, 19.605], [6.75, 7.353, 15.267], [2.406, 0.645, 16.25], [8.033, 1.301, 13.898], [7.822, 5.091, 14.348], [8.484, 4.243, 19.152], [6.722, 3.929, 10.385], [3.72, 5.429, 15.453], [9.369, 3.328, 14.254]]}, "structure_after_r2SCAN": {"cell_angstrom": [10.5, 10.5, 29.0], "elements": "O O O O Si O O Si Si Si O O Si O O O O Si Si O O O O O Si Si O Si O O O O O Si Si Si O Si Si Si Si O O O O O O Si O O O O O O O O O O Si Si Si O O Si O O Si O O O Si O O O Hf O O Hf O O O Hf O O Hf O Hf Hf O O O O Hf Hf Hf O O O Hf Hf O O O O O O O Hf Hf Hf Hf O O Hf Hf O O O O Hf O O Hf Hf O Hf O Hf O O O Hf O O O O O O Hf O O O O O O Sc O Pb O Sc O O Pb O O Pb Pb O Pb Pb O", "tags": "01001011111001110110111010011010100000000111001001101010000100000110111021211212122221222112111221122222221111111222111112112112121212122222121111111111111111111", "positions_angstrom": [[6.782, 2.084, 7.325], [9.71, 6.54, 10.188], [2.41, 1.189, 8.122], [6.141, 0.869, 5.085], [1.993, 5.054, 11.878], [6.708, 7.78, 6.354], [5.513, 7.601, 11.886], [9.45, 2.428, 10.986], [10.367, 5.16, 9.639], [6.802, 8.604, 11.854], [2.809, 3.647, 12.019], [4.824, 8.987, 5.206], [7.979, 6.825, 6.772], [4.675, 1.846, 11.606], [4.569, 6.015, 9.9], [1.302, 5.108, 10.414], [10.348, 5.186, 8.007], [2.709, 0.323, 9.478], [8.266, 7.121, 9.663], [9.706, 1.882, 7.728], [9.552, 1.059, 10.086], [7.763, 8.686, 13.149], [7.212, 5.974, 9.819], [5.014, 4.557, 7.522], [5.314, 0.566, 10.834], [10.426, 5.354, 6.392], [1.465, 5.712, 5.94], [0.291, 3.35, 13.45], [2.015, 9.394, 9.228], [2.702, 5.34, 8.218], [9.547, 3.8, 10.071], [10.083, 3.88, 5.835], [0.144, 2.463, 12.075], [9.359, 0.531, 8.562], [7.016, 2.098, 5.712], [4.957, 0.007, 5.814], [5.346, 5.989, 5.264], [6.513, 0.741, 8.182], [1.21, 9.049, 7.846], [5.143, 7.518, 5.873], [9.977, 2.309, 6.181], [7.756, 8.413, 10.552], [8.447, 9.632, 15.591], [0.831, 4.882, 13.015], [9.336, 6.486, 5.896], [7.905, 10.429, 8.201], [2.327, 1.469, 10.573], [2.366, 6.455, 7.091], [0.948, 1.643, 5.846], [4.164, 10.309, 9.998], [6.246, 1.19, 9.685], [7.331, 5.355, 6.961], [9.483, 7.339, 14.708], [8.602, 1.874, 5.372], [3.914, 3.463, 9.627], [1.222, 7.476, 7.636], [6.362, 3.542, 5.312], [3.753, 7.246, 6.737], [2.174, 0.802, 6.526], [4.746, 6.188, 11.543], [5.979, 4.816, 6.242], [10.334, 9.829, 8.121], [5.356, 10.391, 7.411], [4.13, 4.898, 8.839], [1.809, 9.721, 6.498], [3.148, 6.204, 12.079], [3.394, 2.645, 10.943], [3.577, 0.885, 5.706], [6.118, 10.114, 11.834], [5.56, 4.953, 12.134], [8.173, 8.295, 14.712], [8.545, 7.534, 8.092], [7.58, 5.794, 21.983], [3.489, 4.779, 19.292], [2.328, 6.913, 22.279], [2.24, 7.141, 20.089], [1.37, 2.614, 14.37], [9.33, 1.661, 22.281], [4.05, 9.09, 15.588], [7.578, 8.32, 21.791], [9.378, 1.725, 20.05], [4.078, 4.329, 23.379], [4.07, 3.072, 21.796], [5.828, 8.285, 23.742], [2.328, 1.664, 22.281], [3.917, 3.436, 16.038], [5.83, 6.911, 22.274], [4.077, 9.578, 23.377], [2.331, 5.479, 23.809], [6.031, 1.631, 15.019], [4.454, 6.513, 17.272], [0.575, 8.319, 21.793], [7.642, 8.061, 19.696], [0.28, 6.493, 16.161], [4.032, 2.933, 19.654], [5.832, 5.477, 23.803], [0.576, 3.07, 21.798], [6.59, 4.388, 16.022], [2.578, 9.473, 16.957], [5.829, 1.662, 22.279], [9.329, 3.034, 23.751], [2.326, 8.286, 23.749], [5.828, 0.226, 23.806], [2.33, 0.228, 23.807], [4.078, 0.547, 21.987], [7.578, 3.069, 21.795], [9.342, 7.029, 20.228], [5.755, 2.662, 16.714], [7.59, 2.728, 19.583], [0.565, 1.222, 18.993], [4.038, 6.725, 19.224], [4.07, 8.88, 18.358], [7.16, 7.224, 17.916], [0.578, 9.575, 23.378], [7.579, 9.574, 23.376], [9.329, 0.224, 23.808], [1.436, 8.148, 16.158], [1.402, 9.817, 18.764], [5.818, 7.004, 20.135], [8.274, 10.342, 17.508], [1.156, 2.875, 17.997], [7.579, 0.545, 21.989], [2.02, 2.876, 16.209], [7.488, 5.283, 17.627], [9.328, 8.283, 23.745], [0.482, 8.113, 19.522], [0.432, 6.663, 18.136], [7.58, 4.328, 23.376], [7.086, 9.921, 19.41], [9.328, 5.477, 23.805], [5.772, 1.804, 20.191], [0.579, 4.326, 23.382], [2.398, 1.825, 20.102], [5.828, 3.037, 23.747], [6.19, 10.027, 17.073], [0.579, 0.543, 21.988], [0.581, 5.792, 21.989], [2.327, 3.036, 23.753], [9.331, 6.911, 22.276], [4.07, 8.322, 21.793], [9.289, 9.012, 18.683], [4.078, 5.796, 21.988], [6.1, 3.895, 18.567], [9.967, 0.864, 17.42], [9.048, 5.403, 16.412], [5.303, 10.521, 18.785], [8.032, 2.463, 11.756], [4.067, 0.491, 14.394], [1.609, 5.0, 15.931], [5.571, 8.196, 16.622], [7.384, 1.751, 17.795], [4.409, 1.732, 18.015], [0.488, 4.682, 19.521], [6.847, 7.487, 15.212], [2.468, 0.833, 16.193], [8.067, 1.363, 13.898], [7.899, 5.241, 14.273], [8.612, 4.366, 19.039], [6.702, 3.934, 10.42], [3.812, 5.591, 15.31], [9.361, 3.4, 14.194]]}, "run_times": ["melt and quench of 2 cells with the learned potential PET-MAD, 64 runs (161 atoms): 2,574 to 8,389 s each on 4 vCPUs (AMD EPYC, Intel Xeon).", "r²SCAN relaxation, 128 runs (161 atoms): 114 to 1,259 s each on 16 vCPUs (AMD EPYC, Intel Xeon).", "HSE06 single point, 4 runs (161 atoms): 429 to 962 s each on 16 vCPUs (AMD EPYC, Intel Xeon)."]}